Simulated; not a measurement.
{"formula": "CaAgAs", "space_group": "P6_3/mmc", "property": "Bader charges", "method": {"name": "r²SCAN, with Bader's analysis of the density", "program": "our DFT code", "known_error": "In our tests on over 100 crystals, our DFT code's and VASP's mean charges of an element differed by 0.01 e in the median, and by about 0.3 e at most, in perchlorates, where our DFT code's match a calculation with all the electrons."}, "notes": ["A Bader charge is not an oxidation state: in a salt it's usually smaller, and in an alloy it also counts how the atoms share the space.", "Our own script averages the atoms' charges, and gives any maximum of the density on a bond between two like atoms of a non-metal or metalloid to those atoms."], "caution": "The crystal's structure or ground state is in some doubt; see the notes after the results.", "structure": {"cell": {"a": 4.459, "c": 7.785}, "sites": [["Ca", "2a", 0, 0, 0], ["Ag", "2c", "1/3", "2/3", 0.25], ["As", "2d", "1/3", "2/3", 0.75]], "relaxed_in": "r²SCAN", "starting_structure": "a calculated one from the Open Quantum Materials Database"}, "values": {"mean_charges_e": {"Ca": 1.46, "Ag": -0.28, "As": -1.18}, "mean_basin_volumes_Å3": {"Ca": 14.2, "Ag": 23.1, "As": 29.8}}, "ground_state": {"method": "r²SCAN", "program": "our DFT code", "energy_above_hull_meV_per_atom": 42, "magnetic_order": "none"}, "notes_on_the_results": {"notes": ["The remaining notes are on the crystal's structure and ground state.", "The crystal lies 42 meV per atom above another structure of this formula, a measured one (COD 7209305) in space group P-62m.", "In r²SCAN, a gap as narrow as this crystal's is often half the real one, or less."]}, "run_times": {"this_property": ["Our DFT code, r²SCAN single point with Bader charges (6 atoms, 847 k-points): 6 s on 4 vCPUs (AMD EPYC)."]}}